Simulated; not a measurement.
{"series": "Capture at the (-4/-5) level of Tc on a cation's site, in several hosts", "what_changes": "the host", "about": "These values are gathered from the members' own records, and the series may have further members that aren't given here. A pair of members is compared in the methods that have both. The methods disagree on it if two put it in opposite orders, each by more than any stated margin, and it's otherwise too close to tell if one is within that margin. Signs are counted likewise. A percentage is null where the mean size is within the margin. Agreement between methods doesn't show that they're right.", "quantities": [{"quantity": "the level above the valence band, in eV", "methods_and_checks": ["DFT, in supercells of 120 to 224 sites, with the screened hybrid HSE06, r²SCAN with 1/ε∞ of exact exchange (DD-r²SCAN), the middle-range hybrid HISS and plain r²SCAN. Each has its own band edges and its own curves, along the line between the two charges' minima. A small v is a vacancy. HSE06's levels passed their lab check, missing 55 measured ones, mostly in Si, Ge and GaN, by 0.13 eV on average (10% of the gap), while HISS's and r²SCAN's failed it. HSE06's differences within a host missed by 0.14 eV, nearly their own mean size, its only three in oxides were about 0.4 eV too shallow, and no gate oxide or silicon nitride was checked."], "members": [{"member": "Tc_Zr in monoclinic ZrO₂", "note": "-4 is never the stable charge.", "HSE06": 4.82, "DD-r²SCAN": 5.31, "HISS": 5.69, "r²SCAN": 3.97}, {"member": "Tc_Hf in monoclinic HfO₂", "note": "-4 is never the stable charge.", "HSE06": 5.09, "DD-r²SCAN": 5.66, "HISS": 5.95, "r²SCAN": 4.17}, {"member": "Tc_Si in β-Si₃N₄", "note": "-4 is never the stable charge. Its own record has further notes.", "HSE06": 4.61, "DD-r²SCAN": 5.29, "HISS": 5.23, "r²SCAN": 4.03}], "agreement": {"margin": 0.03, "all methods": {"on_each_member's_sign": {"agree": 3, "disagree": 0}, "on_each_pair's_order": {"agree": 2, "disagree": 1}}, "DD-r²SCAN against HSE06": {"on_each_member's_sign": {"agree": 3, "disagree": 0}, "on_each_pair's_order": {"agree": 2, "disagree": 0, "too_close_to_tell": 1}, "mean_difference": 0.58, "mean_absolute_difference_as_percent_of_the_mean_size": 12.0, "mean_absolute_difference_in_changes_between_members_as_percent_of_their_mean_size": 39.6}, "HISS against HSE06": {"on_each_member's_sign": {"agree": 3, "disagree": 0}, "on_each_pair's_order": {"agree": 3, "disagree": 0}, "mean_difference": 0.783, "mean_absolute_difference_as_percent_of_the_mean_size": 16.2, "mean_absolute_difference_in_changes_between_members_as_percent_of_their_mean_size": 52.1}, "r²SCAN against HSE06": {"on_each_member's_sign": {"agree": 3, "disagree": 0}, "on_each_pair's_order": {"agree": 2, "disagree": 1}, "mean_difference": -0.783, "mean_absolute_difference_as_percent_of_the_mean_size": 16.2, "mean_absolute_difference_in_changes_between_members_as_percent_of_their_mean_size": 70.8}}}, {"quantity": "the mean of the two charges' relaxation energies, in eV", "methods_and_checks": ["DFT, in supercells of 120 to 224 sites, with the screened hybrid HSE06, r²SCAN with 1/ε∞ of exact exchange (DD-r²SCAN), the middle-range hybrid HISS and plain r²SCAN. Each has its own band edges and its own curves, along the line between the two charges' minima. A small v is a vacancy. These missed their lab check: 20 in HSE06, mostly in GaN, were too large by 0.17 eV on average (53% of their mean), as an offset and not a factor, though changes within a host were good to 28%."], "members": [{"member": "Tc_Zr in monoclinic ZrO₂", "note": "-4 is never the stable charge.", "HSE06": 0.79, "DD-r²SCAN": 0.82, "HISS": 0.88, "r²SCAN": 0.68}, {"member": "Tc_Hf in monoclinic HfO₂", "note": "-4 is never the stable charge.", "HSE06": 0.84, "DD-r²SCAN": 0.87, "HISS": 0.92, "r²SCAN": 0.75}, {"member": "Tc_Si in β-Si₃N₄", "note": "-4 is never the stable charge. Its own record has further notes.", "HSE06": 0.62, "DD-r²SCAN": 0.63, "HISS": 0.62, "r²SCAN": 0.62}], "agreement": {"margin": 0.03, "all methods": {"on_each_member's_sign": {"agree": 3, "disagree": 0}, "on_each_pair's_order": {"agree": 3, "disagree": 0}}, "DD-r²SCAN against HSE06": {"on_each_member's_sign": {"agree": 3, "disagree": 0}, "on_each_pair's_order": {"agree": 3, "disagree": 0}, "mean_difference": 0.0233, "mean_absolute_difference_as_percent_of_the_mean_size": 3.1, "mean_absolute_difference_in_changes_between_members_as_percent_of_their_mean_size": 9.1}, "HISS against HSE06": {"on_each_member's_sign": {"agree": 3, "disagree": 0}, "on_each_pair's_order": {"agree": 3, "disagree": 0}, "mean_difference": 0.0567, "mean_absolute_difference_as_percent_of_the_mean_size": 7.6, "mean_absolute_difference_in_changes_between_members_as_percent_of_their_mean_size": 40.9}, "r²SCAN against HSE06": {"on_each_member's_sign": {"agree": 3, "disagree": 0}, "on_each_pair's_order": {"agree": 3, "disagree": 0}, "mean_difference": -0.0667, "mean_absolute_difference_as_percent_of_the_mean_size": 8.9, "mean_absolute_difference_in_changes_between_members_as_percent_of_their_mean_size": 50.0}}}, {"quantity": "the classical barrier to capturing an electron, in eV, where the level is in the gap and the curves give one under 2.5", "methods_and_checks": ["DFT, in supercells of 120 to 224 sites, with the screened hybrid HSE06, r²SCAN with 1/ε∞ of exact exchange (DD-r²SCAN), the middle-range hybrid HISS and plain r²SCAN. Each has its own band edges and its own curves, along the line between the two charges' minima. A small v is a vacancy. These missed their lab check: half of 16 in HSE06 were 0.12 to 2.3 eV where the measured activation energy is under 0.09, so a high one doesn't show that the real capture is slow."], "members": [{"member": "Tc_Zr in monoclinic ZrO₂", "note": "-4 is never the stable charge.", "HSE06": 0.03, "DD-r²SCAN": 0.0, "HISS": 0.05, "r²SCAN": 0.09}, {"member": "Tc_Hf in monoclinic HfO₂", "note": "-4 is never the stable charge.", "HSE06": 0.01, "DD-r²SCAN": 0.0, "HISS": 0.02, "r²SCAN": 0.04}, {"member": "Tc_Si in β-Si₃N₄", "note": "-4 is never the stable charge. Its own record has further notes.", "r²SCAN": 0.04}]}]}